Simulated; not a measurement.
{"formula": "ScFe4B4", "space_group": "P2_1/m", "property": "magnetic ground state among collinear orders", "method": {"name": "r²SCAN", "program": "dft", "known_error": "On metals of V to Ni other than oxides and halides in our tests, it told rightly whether a magnet has a net moment or is an antiferromagnet in 82 of 96, made strong magnets' net moments 14% too large on average, and gave moments to 13 of 22 that have no magnetic order. Its competing phases and elements may have used any of our builds. Put on one zero, their energies agreed within 0.13 meV per atom in nine of ten, but about one magnetic run in fifty ended in another state."}, "notes": ["The moments are spins alone, and a site's is that within a sphere whose radius is about 0.4 of its atom's shortest bond.", "A label such as Fe2 counts that element's sites, in the structure's order.", "Moments that are too large can reverse the polarisation's sign, as they do in iron.", "r²SCAN puts the magnetic metals Cr, Fe and Co too low in energy beside many of their compounds, so one that has been made can seem unstable, most of all where that element is among its competing phases.", "In our tests r²SCAN made most magnetic metals' net moments too large, a few by over half. A weak moment can be several times too large, and even a large one may not be real."], "caution": "Some of these results are doubtful; see the notes after them.", "structure": {"cell": {"a": 5.08, "b": 4.81, "c": 6.98, "beta": 91.1}, "sites": [["Sc", "2e", 0.2103, 0.25, 0.2628], ["Fe", "2e", 0.0021, 0.25, 0.638], ["Fe", "2e", 0.4972, 0.25, 0.599], ["Fe", "4f", 0.3024, 0.0002, 0.8909], ["B", "2e", 0.65, 0.25, 0.8559], ["B", "2e", 0.9676, 0.25, 0.9371], ["B", "4f", 0.245, 0.5717, 0.588]], "relaxed_in": "r²SCAN", "starting_structure": "a calculated one from the Alexandria database"}, "values": {"magnetic_order": "ferrimagnetic", "kind_of_order_is_decided_in_this_method": true, "net_moment_μB_per_formula_unit": 3.48, "magnetisation_T": 0.48, "site_moments_μB": {"Sc": -0.04, "Fe2": 1.25, "Fe3": 1.93, "Fe1": -1.45, "B2": -0.04, "B1": -0.06}, "spin_polarisation_at_fermi_level_percent": -33, "list_of_orders": [{"order": "the ground state's order (spins opposed in none of the Fe3–Fe3 pairs at 2.41 Å, none at 2.50 Å, all of the Fe1–Fe2 pairs at 2.53 Å, none of the Fe2–Fe3 pairs at 2.58 Å and none of the Fe2–Fe2 pairs at 2.77 Å)", "energy_meV_per_magnetic_atom": -30}, {"order": "spins opposed in none of the Fe3–Fe3 pairs at 2.41 Å, none at 2.50 Å, all of the Fe1–Fe2 pairs at 2.53 Å, half of the Fe2–Fe3 pairs at 2.58 Å and none of the Fe2–Fe2 pairs at 2.77 Å", "energy_meV_per_magnetic_atom": -20}, {"order": "spins opposed in none of the Fe3–Fe3 pairs at 2.41 Å, none at 2.50 Å, all of the Fe1–Fe2 pairs at 2.53 Å, none of the Fe2–Fe3 pairs at 2.58 Å and all of the Fe2–Fe2 pairs at 2.77 Å", "energy_meV_per_magnetic_atom": -5.4}, {"order": "spins opposed in none of the Fe3–Fe3 pairs at 2.41 Å, none at 2.50 Å, all of the Fe1–Fe2 pairs at 2.53 Å, all of the Fe2–Fe3 pairs at 2.58 Å and none of the Fe2–Fe2 pairs at 2.77 Å", "energy_meV_per_magnetic_atom": 0}, {"order": "spins opposed in all of the Fe3–Fe3 pairs at 2.41 Å, none at 2.50 Å, all of the Fe1–Fe2 pairs at 2.53 Å, half of the Fe2–Fe3 pairs at 2.58 Å and none of the Fe2–Fe2 pairs at 2.77 Å", "energy_meV_per_magnetic_atom": 80}]}, "ground_state": {"method": "r²SCAN", "program": "dft", "energy_above_hull_meV_per_atom": 162}, "notes_on_the_results": {"notes": ["By their coarse meshes of k-points, the list's energies can be several meV off.", "The polarisation is averaged over about 0.1 eV, and is negative since it favours the minority spin.", "The crystal's relaxation moved far from the starting structure.", "The crystal's relaxation began in space group P4_2/nmc with 18 atoms in the primitive cell, and didn't keep that symmetry.", "Another structure of this formula, one from Alexandria in space group P4_2/n, lies 31 meV per atom below the crystal.", "Spins are parallel out to 2.50 Å, and opposed in all of the Fe1–Fe2 pairs at 2.53 Å and in all at 2.57 Å.", "This is the lowest state found from 60 collinear starts. The list's distances and energies, per Fe, are from rougher runs with fewer k-points, on one structure close to the final one. With the two compared states relaxed and with the full k-points, this state lies 107 meV per Fe below parallel spins. The list leaves out further states, from +36 up.", "This order's structure is far from that of the state with which it's compared, and no relaxation from it ended with parallel spins, so their difference needn't be a coupling of the spins.", "In the relaxed state with parallel spins, an ion's moment is under half of its size here, so that difference isn't a coupling of the spins."]}}